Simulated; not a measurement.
{"formula": "Sc2ON", "space_group": "C2/c", "property": "optical response and colour of a metal", "method": {"name": "r²SCAN", "program": "dft", "known_error": "In our tests on 21 metals, its reflectance near 633 nm missed the measured one by 4 percentage points in the median, but by 19 to 28 in copper, TiN and AuAl₂, and in an earlier test by 38 in VN."}, "notes": ["The spectrum is that of independent particles, without local fields or spin–orbit coupling. The free electrons' damping isn't calculated, but taken as 0.1 eV. The transitions between bands are smeared by 0.1 eV, and their lifetimes, which would smooth peaks and dips, are left out.", "A reflectance is a flat surface's at normal incidence, and the colour is that of its mirror reflection in daylight. They and ε are means over polarisations. The film is free-standing and has that mean ε, and the sunlight is AM1.5G. The sphere is far smaller than the wavelength, and a value for a range is a mean over photon energy. The dip is the lowest clear local minimum from 390 to 750 nm, and its place is only rough.", "The lowest plasmon is taken as the first energy at which ε₁ rises through zero with an ε₂ under 2, or under 5 if that zero is sharp. The strongest peak of energy loss can lie far higher."], "values": {"unscreened_plasma_energy_of_free_electrons_eV": 5.46, "least_unscreened_plasma_energy_over_polarisations_eV": 4.91, "polarisation_of_plasmon_and_onset": "in the direction in which the crystal conducts best", "lowest_plasmon_eV": 2.6, "interband_onset_eV": null, "width_of_clear_window_above_plasmon_eV": 1.15, "reflectance_percent": {"450 nm": 4, "550 nm": 70, "633 nm": 83, "650 nm": 85}, "permittivity_at_633_nm": {"ε1": -4.7, "ε2": 1.2}, "dip_in_reflectance": {"wavelength_nm": 430, "reflectance_percent": 2}, "interband_ε2": {"0.5 eV": 18, "0.75 eV": 14, "1 eV": 4.5, "1.25 eV": 2.0, "1.5 eV": 1.2, "2 eV": 0.74, "3 eV": 0.59, "5 eV": 2.8}, "plasmonic_quality_−ε1/ε2_at_633_nm": 4.1, "colour_CIELAB": {"L*": 86, "a*": -6, "b*": 80, "C*": 80}, "sunlight_absorbed_by_an_opaque_piece_percent": 28, "daylight_through_a_10_nm_film_percent": 87, "width_of_hyperbolic_range_eV": 0.0, "absorption_of_a_small_sphere_in_water_um2_per_um3": {"400 to 700 nm": 53, "700 to 1350 nm": 4.3}, "mean_interband_ε2_from_800_to_2500_nm": 7.5}, "structure": {"cell": {"a": 6.32, "b": 12.624, "c": 5.473, "beta": 125.14}, "sites": [["Sc", "8f", 0.2375, 0.0625, 0.2398], ["Sc", "8f", 0.2446, 0.1876, 0.7394], ["O", "4e", 0, 0.4378, 0.25], ["O", "4e", 0, 0.6872, 0.25], ["N", "4e", 0, 0.188, 0.25], ["N", "4e", 0, 0.9371, 0.25]], "relaxed_in": "r²SCAN", "starting_structure": "a calculated one from the Alexandria database"}, "ground_state": {"method": "r²SCAN", "program": "dft", "energy_above_hull_meV_per_atom": 0, "magnetic_order": "none"}, "notes_on_the_results": {"notes": ["The free electrons' plasma energy is 5.46 eV (5.8 along b, 5.6 at 19° from a and 4.9 at 55° from c). The plasmon is given for light polarised in the direction in which the crystal conducts best. With the transitions between bands, the lowest plasmon lies at 2.60 eV, where that polarisation's ε₁ rises through zero and ε₂, with the free electrons' part, is 0.57.", "For light polarised in the direction in which the crystal conducts best, the ε₂ of the transitions between bands is already over 1 at 0.3 eV, the lowest energy that is looked at, so no onset is given. But it falls under 1 higher up. Counting only energies below 5 eV, it stays there longest from 0.91 eV, and that stretch ends at 3.76 eV. It stays under 1 from the plasmon up to 3.76 eV, which is a clear window of 1.15 eV.", "At 633 nm, depending on the polarisation, the reflectance runs from 79 to 87%, a contrast of 8 points.", "Between 0.5 and 5 eV, a small sphere of it in water absorbs with its most prominent peak at 2.09 eV, where its cross-section for each volume is 219 μm² per μm³ and ε is −3.4 + 0.76i for the polarisation that absorbs most. The sphere's plasmon needs ε₁ near −3.5 and a small ε₂."]}, "run_times": {"this_property": ["r²SCAN single point with independent-particle optics (16 atoms, 384 k-points, 169 bands, k·p interpolation between the k-points): 1.9 min on 16 vCPUs (AMD EPYC)."]}}